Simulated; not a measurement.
{"formula": "Cu2GaAlS4", "space_group": "I-42m", "property": "lattice thermal conductivity", "of": {"temperature_K": 600}, "method": {"name": "the phonons' Boltzmann equation with three-phonon, four-phonon and isotope scattering, and wave-like tunnelling between branches, on forces from r²SCAN", "program": "The DFT code, phono3py 4.13 and FourPhonon 1.3, with our own scripts for the force constants", "known_error": "In our test of r²SCAN near 300 K on 7 crystals with such strongly damped phonons, it was typically a factor of 1.4 from the measured value, and mostly too low."}, "notes": ["Ga and Al are ordered here on sites with like surroundings, over which a real sample may mix them at random. The conductivity is the ordered model's. Scattering by disorder is left out, so the disordered alloy's may be several times lower, above all where it mixes unlike masses.", "The conductivity is a mean over directions, for the perfect lattice as it is at 0 K, whether or not that survives to this temperature.", "The force constants were fitted to the forces in 140 randomly displaced supercells, with Born charges found by perturbation theory with r²SCAN.", "The strongest bonds set the cubic forces' share, which says little of a loosely held atom.", "The carriers' medians are weighted by the heat that each mode carries, and that of the free path needn't be the product of the other two. These medians follow whichever modes still carry the heat, so more scattering can raise them.", "Branches are counted from the lowest at each wavevector.", "The phonons' mesh has 1,210 wavevectors, and a listed mode's share of the heat is that of all its equivalent wavevectors together. The modes nearest Γ also stand for the longer waves that the mesh misses, so their shares, and those of the lowest frequencies, depend on the mesh. The four-phonon rates are sampled at random, so the lifetime and share of a mode that is scattered mostly that way can be far off.", "Tunnelling between branches is in the conductivity, and is left out of the shares of the heat and of the medians.", "The grains' walls are taken to scatter every phonon. The values by axis within one grain have the bulk crystal's tunnelling.", "Wavevectors q are in the reciprocal axes of the conventional cell.", "The remaining notes are on the crystal's structure and ground state.", "r²SCAN puts Cu's and Ag's filled d levels too high, so such a compound's gap is typically 0.6 to 1.1 eV too narrow, and can close."], "caution": "Some of these results are doubtful; see the notes after them.", "structure": {"cell": {"a": 5.249, "c": 10.704}, "sites": [["Cu", "4d", 0, 0.5, 0.25], ["Ga", "2a", 0, 0, 0], ["Al", "2b", 0, 0, 0.5], ["S", "8i", 0.2478, 0.2478, 0.3749]], "relaxed_in": "r²SCAN", "starting_structure": "a calculated one from the Alexandria database"}, "values": {"conductivity_W_per_m_K": 4.0, "conductivity_by_axis_W_per_m_K": {"a": 4.2, "b": 4.2, "c": 3.4}, "isotopically_pure_conductivity_W_per_m_K": 4.0, "conductivity_in_100_nm_grains_W_per_m_K": 2.2, "conductivity_by_axis_within_one_100_nm_grain_W_per_m_K": {"a": 2.4, "b": 2.4, "c": 1.7}, "frequency_below_which_heat_is_carried_in_100_nm_grains_cm-1": {"50%": 52, "90%": 123}, "percent_of_heat_by_the_lowest_three_branches_in_100_nm_grains": 80, "lattice_thermal_diffusivity_mm2_per_s": 1.8, "isochoric_heat_capacity_MJ_per_m3_K": 2.17, "heat_carriers": {"median_free_path_nm": 78, "median_speed_km_per_s": 2.9, "median_lifetime_ps": 26, "percent_of_heat_capacity_that_carries_half_the_heat": 0.32}, "frequency_below_which_heat_is_carried_cm-1": {"50%": 38, "90%": 88}, "percent_of_heat_by_frequency_cm-1": {"0 to 20": 3, "20 to 40": 51, "40 to 60": 22, "60 to 80": 13, "80 to 100": 3, "100 to 120": 3, "120 to 140": 3, "over 140": 3}, "percent_of_heat_by_branch": {"1": 41, "2": 28, "3": 20, "4": 1, "5": 1, "6": 0, "7 to 24": 8}, "modes_that_carry_the_most_heat": [{"branch": 1, "at": "q = (1/11, 0, 0)", "equivalent_wavevectors": 4, "frequency_cm-1": 20, "speed_km_per_s": 3.4, "lifetime_ps": 160, "percent_of_heat": 8.5}, {"branch": 3, "at": "q = (1/11, 0, 0)", "equivalent_wavevectors": 4, "frequency_cm-1": 32, "speed_km_per_s": 5.3, "lifetime_ps": 47, "percent_of_heat": 5.9}, {"branch": 1, "at": "q = (1/11, 0, 1/5)", "equivalent_wavevectors": 8, "frequency_cm-1": 21, "speed_km_per_s": 2.4, "lifetime_ps": 100, "percent_of_heat": 4.5}, {"branch": 2, "at": "q = (1/11, 0, 0)", "equivalent_wavevectors": 4, "frequency_cm-1": 20, "speed_km_per_s": 3.4, "lifetime_ps": 82, "percent_of_heat": 4.2}, {"branch": 3, "at": "q = (0, 0, 1/5)", "equivalent_wavevectors": 2, "frequency_cm-1": 34, "speed_km_per_s": 5.3, "lifetime_ps": 54, "percent_of_heat": 3.8}, {"branch": 3, "at": "q = (1/11, 0, 1/5)", "equivalent_wavevectors": 8, "frequency_cm-1": 49, "speed_km_per_s": 5.4, "lifetime_ps": 14, "percent_of_heat": 3.2}, {"branch": 2, "at": "q = (1/11, 0, 1/5)", "equivalent_wavevectors": 8, "frequency_cm-1": 31, "speed_km_per_s": 3.4, "lifetime_ps": 35, "percent_of_heat": 3.2}, {"branch": 1, "at": "q = (1/11, 1/11, 0)", "equivalent_wavevectors": 4, "frequency_cm-1": 19, "speed_km_per_s": 2.2, "lifetime_ps": 140, "percent_of_heat": 2.6}], "heat_capacity_weighted_anharmonic_linewidth_percent_of_frequency": 5.7, "cubic_forces_at_classical_thermal_displacements_percent_of_harmonic": 28, "four_phonon_percent_of_heat_carrying_phonons_scattering": 23, "tunnelling_percent_of_conductivity": 5}, "ground_state": {"method": "r²SCAN", "program": "dft", "energy_above_hull_meV_per_atom": 13, "magnetic_order": "none"}, "notes_on_the_results": {"notes": ["The conductivity would be 30% higher without four-phonon scattering, and unchanged in the relaxation-time approximation.", "Our own correction for the longest sound waves, which phono3py's mesh samples poorly, gives 18% of the conductivity.", "Tunnelling isn't calculated again for the mean values without four-phonon scattering, with one isotope of each element and in grains, but is held at 0.21 W/(m K).", "By the fitted force constants, the lowest optical mode at Γ is 92 cm⁻¹, moving the atoms mostly along c, with 90% of its kinetic energy on Cu and 10% on S; and the lowest mode of the waves that double the cell, at q = (1/2, 1/2, 0), is 64 cm⁻¹, moving the atoms mostly perpendicular to c, with 79% of its kinetic energy on Cu and 21% on S.", "At 600 K its phonons are strongly damped. Heat then also shifts their frequencies, which is left out, and can change the value by a third or more.", "A separate calculation of its harmonic spectrum, by frozen waves, found no imaginary mode at its own wavevectors.", "The remaining notes are on the crystal's structure and ground state.", "Another structure of this formula, one from the Materials Project in space group I-4, lies 11 meV per atom below the crystal."]}, "run_times": {"this_property": ["Drawing of randomly displaced supercells: 2 s on 4 vCPUs (AMD EPYC).", "r²SCAN single point, 70 runs: from 8 s (40 atoms, 12 k-points) to 25 s (40 atoms, 24 k-points) on 16 vCPUs, summing to 15 min.", "r²SCAN single point, 74 runs: from 11 s (24 atoms, 16 k-points) to 39 s (40 atoms, 9 k-points) on 4 vCPUs (AMD EPYC), summing to 28 min.", "r²SCAN DFPT permittivity and Born charges with their ground state (8 atoms, 147 k-points, further k-points of its own for the field's response): 22 s on 16 vCPUs (AMD EPYC).", "phono3py and FourPhonon, phonon Boltzmann transport with three-phonon scattering and randomly sampled four-phonon processes, after a fit of force constants to given forces (8 atoms, 1,210 three-phonon q-points): 3.2 min on 16 vCPUs (AMD EPYC).", "Together these used 6.8 vCPU-hours."]}}